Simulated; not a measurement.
{"formula": "CaAg4Br8", "space_group": "R-3m", "property": "relaxed structure and formation energy", "method": {"name": "r²SCAN+rVV10", "program": "dft"}, "notes": ["A learned potential took the relaxation's first steps, and DFT finished it. No distortion of lower symmetry was looked for, except any that an order of spins or orbitals brings, so the crystal may be unstable against one.", "The hull is built from a list of measured and predicted phases of these elements, in the same method. Most of those were relaxed by a learned potential and then loosely by DFT, which in a few left the potential's cell as it was.", "In our tests the cohesive energies of 22 transition metals missed by 0.4 eV per atom on average, and a compound carries its elements' errors in proportion.", "The states at the Fermi level are averaged over about 0.1 eV.", "A label such as Ag1 counts that element's sites, in the structure's order.", "The formation energy is relative to fcc Ag, fcc Ca and solid Br₂.", "Our list of phases has no other structure of this formula, so none was compared.", "Without a U, r²SCAN+rVV10 can turn an insulating oxide or halide with moments into a metal.", "r²SCAN+rVV10 can give a metal moments that are too large, or that the real one lacks, and can choose the wrong order."], "structure": {"cell": {"a": 7.979, "c": 19.69}, "sites": [["Ag", "3a", 0, 0, 0], ["Ag", "9e", 0.5, 0, 0], ["Ca", "3b", 0, 0, 0.5], ["Br", "6c", 0, 0, 0.2623], ["Br", "18h", 0.1695, 0.8305, 0.5826]], "relaxed_in": "r²SCAN+rVV10", "before_relaxation": {"source": "a calculated one from the Alexandria database", "space_group": "R-3m", "cell": {"a": 8.159, "c": 20.248}, "sites": [["Ag", "3a", 0, 0, 0], ["Ag", "9e", 0.5, 0, 0], ["Ca", "3b", 0, 0, 0.5], ["Br", "6c", 0, 0, 0.2653], ["Br", "18h", 0.1666, 0.8334, 0.5847]]}}, "values": {"formation_energy_eV_per_atom": -0.758, "energy_above_hull_meV_per_atom": 58, "cohesive_energy_eV_per_atom": 2.82, "band_gap_eV": 0.0, "states_at_fermi_level_per_eV_per_atom": 0.75, "unenhanced_sommerfeld_coefficient_mJ_per_K2_per_mol_of_atoms": 1.76, "density_g_per_cm3": 5.1, "volume_Å3_per_atom": 27.84, "magnetic_order": "ferromagnetic", "kind_of_order_is_decided_in_this_method": true, "net_moment_μB_per_formula_unit": 1.99, "dimensions_of_bonding": 3, "is_polar": false, "nearest_neighbours_Å": {"Ag–Br": 2.69, "Ca–Br": 2.85}, "neighbours": {"Ag1": "6 Br at 2.81 Å [AgBr₆ octahedron]", "Ag2": "6 Br (2 at 2.69 and 4 at 2.85 Å) [AgBr₆ octahedron]", "Ca": "6 Br at 2.85 Å [CaBr₆ octahedron]", "Br1": "3 Ag at 2.69 Å", "Br2": "3 Ag (1 at 2.81 and 2 at 2.85 Å) and 1 Ca at 2.85 Å"}, "shortest_distances_of_other_pairs_Å": {"Ag–Ag": 3.99}, "lowest_mixture_of_other_formulas": [{"formula": "Ag3Br4", "space_group": "C2/m", "share_of_atoms": 0.718, "formation_energy_eV_per_atom": -0.397, "structure_is_by_analogy": true}, {"formula": "CaBr2", "space_group": "R-3m", "share_of_atoms": 0.231, "formation_energy_eV_per_atom": -2.298, "structure_is_from": "Alexandria"}, {"formula": "Br2", "share_of_atoms": 0.051}], "energy_above_that_mixture_meV_per_atom": 58}, "notes_on_the_results": {"notes": ["Through its 6 Br, Ag1 shares edges with 6 Ag, and corners with 6 Ca. Through its 6 Br, Ag2 shares edges with 6 Ag and 2 Ca. Through its 6 Br, Ca shares edges with 6 Ag, and corners with 6 Ag.", "The CaBr₂ in the mixture lies 7 meV per atom below a measured form, which is in space group Pnnm (COD 4031227)."], "on_the_method": {"known_error": "On compounds with a large volume per atom in our tests, it missed measured formation enthalpies by 0.06 eV per atom and volumes by 1.7% on average. Its competing phases and elements may have used any of our builds. Put on one zero, their energies agreed within 0.13 meV per atom in nine of ten, but about one magnetic run in fifty ended in another state."}}, "run_times": {"relaxation_and_ground_state": ["The learned potential PET-MAD, first guess at the structure, which DFT may not use (13 atoms): 12 s on 4 vCPUs (Intel Xeon).", "r²SCAN+rVV10 single point, 4 runs (13 atoms): from 12 s to 26 s (both of those: 4×4×4 k-mesh, spin-polarised, light settings) on 4 vCPUs (Intel Xeon), summing to 66 s.", "r²SCAN+rVV10 single point, 8 runs (spin-polarised): from 7 s (13 atoms, 4×4×4 k-mesh, light settings) to 60 s (52 atoms, 16 k-points, light settings) on 16 vCPUs (Intel Xeon), summing to 3.8 min.", "r²SCAN+rVV10 relaxation (13 atoms, 5×5×5 k-mesh, spin-polarised, 6 steps): 24 s on 16 vCPUs (Intel Xeon).", "r²SCAN+rVV10 single point with band energies, 2 runs (13 atoms, 320 k-points, spin-polarised): 12 s (bands at 13 k-points) and 50 s (bands at 90 k-points) on 16 vCPUs (Intel Xeon).", "Together these used 88 vCPU-minutes."]}}